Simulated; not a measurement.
{"series": "Guests between the atoms in HfO2 (Pca2_1)", "what_changes": "the guest", "about": "These values are gathered from the members' own records, and the series may have further members that aren't given here. A pair of members is compared in the methods that have both. The methods disagree on it if two put it in opposite orders, each by more than any stated margin, and it's otherwise too close to tell if one is within that margin. Signs are counted likewise. A percentage is null where the mean size is within the margin. Agreement between methods doesn't show that they're right.", "quantities": [{"quantity": "the donor level, at which it stops being positive, in eV below the conduction-band bottom", "methods_and_checks": ["Each member is one guest atom in a supercell at one k-point, corrected for the cell's size, and usually by a larger cell in r²SCAN, which in narrow gaps has four. With VASP its structures were searched for in PBEsol and relaxed in r²SCAN, with rVV10 where that is named. The hybrids HSE06 and DD-RSH-CAM, in our DFT code, start mainly from those and from each other's, and r²SCAN's levels are set against HSE06's band edges, so the three aren't independent. Spin–orbit coupling is left out. Where an element has several sites, members may be on different ones. A value that isn't settled is left out, and the members' own records have further doubts. On 104 measured levels r²SCAN was 14% of the gap off on average, which passed our mark. It missed on 3d metals on a site and in Ge. On 105 measured levels HSE06 was 13% of the gap off on average, which passed our mark. It missed on 3d metals on a site, on interstitials and in Ge. On 98 measured levels DD-RSH-CAM was 16% of the gap off on average, which passed our mark. It missed on 3d metals on a site, on interstitials, in Ge, on single acceptors, on interstitial hydrogen and on 3d metals. The tests of the method as it's run here weren't blind: the calculation, and our rules for which values count, were refined after results on those cases had been seen, though nothing was fitted to them. In earlier blind tests against measurement, all three passed our mark on hydrogen and missed it on single donors, and r²SCAN passed it on 3d metals and missed it on single acceptors. A level in the gap is never negative, so the tally of signs says nothing here."], "members": [{"member": "H", "note": "It is (+1/−1) in each method. It was also given starting structures that our other runs suggested, which other members may have lacked.", "r²SCAN": 2.17, "HSE06": 2.04, "DD-RSH-CAM": 2.36}, {"member": "Li", "note": "None is counted, though there may be one, in each method."}, {"member": "B", "note": "It is (+1/−1) in each method. It was also given starting structures that our other runs suggested, which other members may have lacked.", "r²SCAN": 1.85, "HSE06": 1.76, "DD-RSH-CAM": 2.08}, {"member": "C", "note": "It was also given starting structures that our other runs suggested, which other members may have lacked. At a charge of −4 it has taken one O's site in r²SCAN, so the atom without a site is the host's.", "r²SCAN": 2.86, "HSE06": 2.67, "DD-RSH-CAM": 3.0}, {"member": "N", "note": "It was also given starting structures that our other runs suggested, which other members may have lacked. At a charge of −3 it has taken one O's site in r²SCAN, so the atom without a site is the host's.", "r²SCAN": 4.07, "HSE06": 3.87, "DD-RSH-CAM": 4.28}, {"member": "F", "note": "It is (+1/−1) in each method. It was also given starting structures that our other runs suggested, which other members may have lacked. At a charge of +1 it has taken one O's site in r²SCAN, so the atom without a site is the host's.", "r²SCAN": 4.33, "HSE06": 4.2, "DD-RSH-CAM": 4.54}, {"member": "Na", "note": "None is counted, though there may be one, in each method."}, {"member": "Mg", "note": "It is (+2/0) in HSE06 and DD-RSH-CAM. It rests on a trapped carrier's orbital in r²SCAN.", "r²SCAN": 1.13, "HSE06": 1.08, "DD-RSH-CAM": 1.4}, {"member": "Al", "note": "It is (+1/−1) in each method.", "r²SCAN": 1.12, "HSE06": 1.02, "DD-RSH-CAM": 1.36}, {"member": "Si", "note": "It is (+2/0) in each method.", "r²SCAN": 1.61, "HSE06": 1.58, "DD-RSH-CAM": 1.82}, {"member": "P", "note": "It is (+1/−1) in each method.", "r²SCAN": 2.35, "HSE06": 2.23, "DD-RSH-CAM": 2.56}, {"member": "Ar", "note": "It is (+2/0) in each method. At a charge of +3 and +2 it has taken one O's site in r²SCAN, so the atom without a site is the host's. Its charges are probably the host's.", "r²SCAN": 4.54, "HSE06": 4.4, "DD-RSH-CAM": 4.75}, {"member": "K", "note": "It rests on a trapped carrier's orbital in r²SCAN. At a charge of −3 it has taken one Hf's site in r²SCAN, so the atom without a site is the host's.", "r²SCAN": 1.44, "HSE06": 1.28, "DD-RSH-CAM": 1.58}, {"member": "Ti", "r²SCAN": 1.65, "HSE06": 1.43, "DD-RSH-CAM": 1.63}, {"member": "Cr", "note": "It is (+1/−1) in r²SCAN and HSE06. It isn't settled in DD-RSH-CAM. It has no larger supercell.", "r²SCAN": 1.5, "HSE06": 1.32}, {"member": "Mn", "r²SCAN": 1.79, "HSE06": 1.47, "DD-RSH-CAM": 1.54}, {"member": "Fe", "note": "It has no larger supercell.", "r²SCAN": 1.8, "HSE06": 1.5, "DD-RSH-CAM": 1.5}, {"member": "Co", "r²SCAN": 2.09, "HSE06": 1.7, "DD-RSH-CAM": 1.58}, {"member": "Ni", "note": "It isn't settled in DD-RSH-CAM.", "r²SCAN": 2.15, "HSE06": 1.68}, {"member": "Cu", "note": "It is (+1/−1) in each method.", "r²SCAN": 1.47, "HSE06": 1.32, "DD-RSH-CAM": 1.56}, {"member": "As", "note": "It is (+1/−1) in each method.", "r²SCAN": 2.47, "HSE06": 2.36, "DD-RSH-CAM": 2.7}, {"member": "Mo", "r²SCAN": 1.94, "HSE06": 1.79, "DD-RSH-CAM": 2.09}, {"member": "Ru", "note": "It is (+2/0) in r²SCAN.", "r²SCAN": 2.51, "HSE06": 2.44, "DD-RSH-CAM": 2.61}, {"member": "Pd", "note": "It was also given starting structures that our other runs suggested, which other members may have lacked.", "r²SCAN": 3.29, "HSE06": 3.15, "DD-RSH-CAM": 3.34}, {"member": "Ag", "note": "It is (+1/−1) in each method.", "r²SCAN": 1.74, "HSE06": 1.57, "DD-RSH-CAM": 1.86}, {"member": "Ta", "note": "It is (+1/−1) in each method.", "r²SCAN": 1.12, "HSE06": 0.94, "DD-RSH-CAM": 1.28}, {"member": "W", "note": "It was also given starting structures that our other runs suggested, which other members may have lacked.", "r²SCAN": 1.81, "HSE06": 1.65, "DD-RSH-CAM": 1.98}, {"member": "Au", "note": "It is (+1/−1) in each method. At a charge of −1, −2 and −3 it has taken one O's site in r²SCAN, so the atom without a site is the host's.", "r²SCAN": 2.8, "HSE06": 2.63, "DD-RSH-CAM": 2.94}], "agreement": {"margin": 0.05, "all methods": {"on_each_member's_sign": {"agree": 26, "disagree": 0}, "on_each_pair's_order": {"agree": 283, "disagree": 15, "too_close_to_tell": 27}}, "HSE06 against r²SCAN": {"on_each_member's_sign": {"agree": 26, "disagree": 0}, "on_each_pair's_order": {"agree": 296, "disagree": 7, "too_close_to_tell": 22}, "mean_difference": -0.174, "mean_absolute_difference_as_percent_of_the_mean_size": 7.8, "mean_absolute_difference_in_changes_between_members_as_percent_of_their_mean_size": 10.2}, "DD-RSH-CAM against r²SCAN": {"on_each_member's_sign": {"agree": 24, "disagree": 0}, "on_each_pair's_order": {"agree": 242, "disagree": 12, "too_close_to_tell": 22}, "mean_difference": 0.0996, "mean_absolute_difference_as_percent_of_the_mean_size": 8.4, "mean_absolute_difference_in_changes_between_members_as_percent_of_their_mean_size": 16.9}}}, {"quantity": "the acceptor level, at which it turns negative, in eV above the valence-band top", "methods_and_checks": ["Each member is one guest atom in a supercell at one k-point, corrected for the cell's size, and usually by a larger cell in r²SCAN, which in narrow gaps has four. With VASP its structures were searched for in PBEsol and relaxed in r²SCAN, with rVV10 where that is named. The hybrids HSE06 and DD-RSH-CAM, in our DFT code, start mainly from those and from each other's, and r²SCAN's levels are set against HSE06's band edges, so the three aren't independent. Spin–orbit coupling is left out. Where an element has several sites, members may be on different ones. A value that isn't settled is left out, and the members' own records have further doubts. On 104 measured levels r²SCAN was 14% of the gap off on average, which passed our mark. It missed on 3d metals on a site and in Ge. On 105 measured levels HSE06 was 13% of the gap off on average, which passed our mark. It missed on 3d metals on a site, on interstitials and in Ge. On 98 measured levels DD-RSH-CAM was 16% of the gap off on average, which passed our mark. It missed on 3d metals on a site, on interstitials, in Ge, on single acceptors, on interstitial hydrogen and on 3d metals. The tests of the method as it's run here weren't blind: the calculation, and our rules for which values count, were refined after results on those cases had been seen, though nothing was fitted to them. In earlier blind tests against measurement, all three passed our mark on hydrogen and missed it on single donors, and r²SCAN passed it on 3d metals and missed it on single acceptors. A level in the gap is never negative, so the tally of signs says nothing here."], "members": [{"member": "H", "note": "It is (+1/−1) in each method. It was also given starting structures that our other runs suggested, which other members may have lacked.", "r²SCAN": 3.91, "HSE06": 4.05, "DD-RSH-CAM": 4.76}, {"member": "Li", "note": "None is counted, though there may be one, in each method."}, {"member": "B", "note": "It is (+1/−1) in each method. It was also given starting structures that our other runs suggested, which other members may have lacked.", "r²SCAN": 4.23, "HSE06": 4.33, "DD-RSH-CAM": 5.04}, {"member": "C", "note": "It was also given starting structures that our other runs suggested, which other members may have lacked. At a charge of −4 it has taken one O's site in r²SCAN, so the atom without a site is the host's.", "r²SCAN": 3.55, "HSE06": 3.69, "DD-RSH-CAM": 4.44}, {"member": "N", "note": "It was also given starting structures that our other runs suggested, which other members may have lacked. At a charge of −3 it has taken one O's site in r²SCAN, so the atom without a site is the host's.", "r²SCAN": 2.65, "HSE06": 2.69, "DD-RSH-CAM": 3.47}, {"member": "F", "note": "It is (+1/−1) in each method. It was also given starting structures that our other runs suggested, which other members may have lacked. At a charge of +1 it has taken one O's site in r²SCAN, so the atom without a site is the host's.", "r²SCAN": 1.75, "HSE06": 1.89, "DD-RSH-CAM": 2.59}, {"member": "Na", "note": "None is counted, though there may be one, in each method."}, {"member": "Mg", "note": "None is counted, though there may be one, in each method."}, {"member": "Al", "note": "It is (+1/−1) in each method.", "r²SCAN": 4.96, "HSE06": 5.07, "DD-RSH-CAM": 5.76}, {"member": "Si", "note": "It is (0/−2) in each method.", "r²SCAN": 4.83, "HSE06": 5.01, "DD-RSH-CAM": 5.67}, {"member": "P", "note": "It is (+1/−1) in each method.", "r²SCAN": 3.73, "HSE06": 3.87, "DD-RSH-CAM": 4.56}, {"member": "Ar", "note": "It is (0/−2) in HSE06 and DD-RSH-CAM. At a charge of +3 and +2 it has taken one O's site in r²SCAN, so the atom without a site is the host's. Its charges are probably the host's.", "r²SCAN": 4.99, "HSE06": 5.08, "DD-RSH-CAM": 5.79}, {"member": "K", "note": "None is counted, though there may be one, in each method. At a charge of −3 it has taken one Hf's site in r²SCAN, so the atom without a site is the host's."}, {"member": "Ti", "note": "It is (0/−2) in each method.", "r²SCAN": 5.38, "HSE06": 5.55, "DD-RSH-CAM": 6.32}, {"member": "Cr", "note": "It is (+1/−1) in r²SCAN and HSE06. It isn't settled in DD-RSH-CAM. It has no larger supercell.", "r²SCAN": 4.59, "HSE06": 4.77}, {"member": "Mn", "r²SCAN": 4.43, "HSE06": 4.74, "DD-RSH-CAM": 5.98}, {"member": "Fe", "note": "It is (0/−2) in DD-RSH-CAM. It has no larger supercell.", "r²SCAN": 4.43, "HSE06": 4.92, "DD-RSH-CAM": 6.06}, {"member": "Co", "note": "It is (0/−2) in HSE06.", "r²SCAN": 4.92, "HSE06": 5.28, "DD-RSH-CAM": 5.85}, {"member": "Ni", "note": "It is (0/−2) in r²SCAN and HSE06. It isn't settled in DD-RSH-CAM.", "r²SCAN": 4.87, "HSE06": 5.06}, {"member": "Cu", "note": "It is (+1/−1) in each method.", "r²SCAN": 4.62, "HSE06": 4.78, "DD-RSH-CAM": 5.57}, {"member": "As", "note": "It is (+1/−1) in each method.", "r²SCAN": 3.62, "HSE06": 3.73, "DD-RSH-CAM": 4.42}, {"member": "Mo", "note": "None is counted, though there may be one, in each method."}, {"member": "Ru", "note": "It is (0/−2) in each method.", "r²SCAN": 4.62, "HSE06": 4.86, "DD-RSH-CAM": 5.59}, {"member": "Pd", "note": "It is (0/−2) in each method. It was also given starting structures that our other runs suggested, which other members may have lacked.", "r²SCAN": 4.38, "HSE06": 4.55, "DD-RSH-CAM": 5.25}, {"member": "Ag", "note": "It is (+1/−1) in each method.", "r²SCAN": 4.34, "HSE06": 4.53, "DD-RSH-CAM": 5.26}, {"member": "Ta", "note": "It is (+1/−1) in each method.", "r²SCAN": 4.96, "HSE06": 5.15, "DD-RSH-CAM": 5.84}, {"member": "W", "note": "None is counted, though there may be one, in each method. It was also given starting structures that our other runs suggested, which other members may have lacked."}, {"member": "Au", "note": "It is (+1/−1) in each method. At a charge of −1, −2 and −3 it has taken one O's site in r²SCAN, so the atom without a site is the host's.", "r²SCAN": 3.28, "HSE06": 3.46, "DD-RSH-CAM": 4.19}], "agreement": {"margin": 0.05, "all methods": {"on_each_member's_sign": {"agree": 22, "disagree": 0}, "on_each_pair's_order": {"agree": 197, "disagree": 16, "too_close_to_tell": 18}}, "HSE06 against r²SCAN": {"on_each_member's_sign": {"agree": 22, "disagree": 0}, "on_each_pair's_order": {"agree": 208, "disagree": 4, "too_close_to_tell": 19}, "mean_difference": 0.183, "mean_absolute_difference_as_percent_of_the_mean_size": 4.3, "mean_absolute_difference_in_changes_between_members_as_percent_of_their_mean_size": 10.7}, "DD-RSH-CAM against r²SCAN": {"on_each_member's_sign": {"agree": 20, "disagree": 0}, "on_each_pair's_order": {"agree": 164, "disagree": 15, "too_close_to_tell": 11}, "mean_difference": 0.941, "mean_absolute_difference_as_percent_of_the_mean_size": 22.5, "mean_absolute_difference_in_changes_between_members_as_percent_of_their_mean_size": 19.7}}}, {"quantity": "formation energy from the elements at 0 K, with the Fermi level in mid-gap, in eV", "methods_and_checks": ["The guest comes from its element at 0 K, and any atom that it replaces returns to its own, so no compound limits their chemical potentials. The Fermi level is in the middle of HSE06's gap, and each method has its own lowest charge there. The elements have r²SCAN's structures and magnetic orders in each method, but for weak moments and moves worth under 0.05 eV, and any change that r²SCAN found in a larger supercell is added in each. Unless it's noted otherwise, the r²SCAN and rev-vdW-DF2 values are VASP's, shifted by our DFT code's difference from it on single points in r²SCAN. The HSE06 value comes from the same code and supercells as its levels, with no dispersion forces. The rev-vdW-DF2 value comes from single points in VASP on r²SCAN's structures and spins, at each charge within 0.5 eV of the lowest in r²SCAN. HSE06's and rev-vdW-DF2's formation energies haven't been checked against measurements."], "members": [{"member": "H", "note": "It was also given starting structures that our other runs suggested, which other members may have lacked.", "r²SCAN": 0.53, "HSE06": 0.41, "rev-vdW-DF2": 0.6}, {"member": "Li", "r²SCAN": -0.25, "HSE06": -0.27, "rev-vdW-DF2": -0.16}, {"member": "B", "note": "It was also given starting structures that our other runs suggested, which other members may have lacked.", "r²SCAN": 1.28, "HSE06": 0.94, "rev-vdW-DF2": 1.46}, {"member": "C", "note": "It was also given starting structures that our other runs suggested, which other members may have lacked. At a charge of −4 it has taken one O's site in r²SCAN, so the atom without a site is the host's.", "r²SCAN": 5.9, "HSE06": 5.7, "rev-vdW-DF2": 5.77}, {"member": "N", "note": "It was also given starting structures that our other runs suggested, which other members may have lacked. At a charge of −3 it has taken one O's site in r²SCAN, so the atom without a site is the host's.", "r²SCAN": 4.28, "HSE06": 4.51, "rev-vdW-DF2": 3.98}, {"member": "F", "note": "It was also given starting structures that our other runs suggested, which other members may have lacked. At a charge of +1 it has taken one O's site in r²SCAN, so the atom without a site is the host's.", "r²SCAN": -1.67, "HSE06": -1.32, "rev-vdW-DF2": -1.6}, {"member": "Na", "r²SCAN": 2.42, "HSE06": 2.58, "rev-vdW-DF2": 2.71}, {"member": "Mg", "note": "The shift of VASP's values is 0.22 eV upwards.", "r²SCAN": 1.05, "HSE06": 1.06, "rev-vdW-DF2": 1.42}, {"member": "Al", "note": "The shift of VASP's values is 0.21 eV upwards.", "r²SCAN": 0.69, "HSE06": 0.52, "rev-vdW-DF2": 1.25}, {"member": "Si", "r²SCAN": 2.57, "HSE06": 2.19, "rev-vdW-DF2": 3.16}, {"member": "P", "r²SCAN": 4.71, "HSE06": 4.39, "rev-vdW-DF2": 5.04}, {"member": "Ar", "note": "At a charge of +3 and +2 it has taken one O's site in r²SCAN, so the atom without a site is the host's. Its charges are probably the host's.", "r²SCAN": 7.38, "HSE06": 7.67, "rev-vdW-DF2": 7.09}, {"member": "K", "note": "At a charge of −3 it has taken one Hf's site in r²SCAN, so the atom without a site is the host's.", "r²SCAN": 6.05, "HSE06": 6.41, "rev-vdW-DF2": 5.97}, {"member": "Ti", "note": "HSE06's value rests on elemental Ti, and a hybrid is poorly suited to a metal with partly filled d bands.", "r²SCAN": 1.8, "HSE06": 1.39, "rev-vdW-DF2": 2.45}, {"member": "Cr", "note": "The shift of VASP's values is 0.21 eV upwards. It has no larger supercell."}, {"member": "Mn", "note": "HSE06's value rests on elemental Mn, and a hybrid is poorly suited to a magnetic metal.", "r²SCAN": 3.24, "HSE06": 2.89, "rev-vdW-DF2": 3.5}, {"member": "Fe", "note": "HSE06's value rests on elemental Fe, and a hybrid is poorly suited to a magnetic metal. It has no larger supercell.", "r²SCAN": 3.65, "HSE06": 3.12, "rev-vdW-DF2": 3.83}, {"member": "Co", "note": "HSE06's value rests on elemental Co, and a hybrid is poorly suited to a magnetic metal.", "r²SCAN": 3.22, "HSE06": 2.6, "rev-vdW-DF2": 3.68}, {"member": "Ni", "note": "HSE06's value rests on elemental Ni, and a hybrid is poorly suited to a magnetic metal.", "r²SCAN": 3.21, "HSE06": 2.65, "rev-vdW-DF2": 3.46}, {"member": "Cu", "r²SCAN": 3.66, "HSE06": 3.57, "rev-vdW-DF2": 3.66}, {"member": "As", "note": "The charge in mid-gap is +3 in r²SCAN, +3 in HSE06, +1 in rev-vdW-DF2. The shift of VASP's values is 0.30 eV upwards.", "r²SCAN": 7.22, "HSE06": 6.92, "rev-vdW-DF2": 7.12}, {"member": "Mo", "note": "HSE06's value rests on elemental Mo, and a hybrid is poorly suited to a metal with partly filled d bands.", "r²SCAN": 5.46, "HSE06": 5.22, "rev-vdW-DF2": 5.41}, {"member": "Ru", "note": "HSE06's value rests on elemental Ru, and a hybrid is poorly suited to a metal with partly filled d bands.", "r²SCAN": 5.29, "HSE06": 4.65, "rev-vdW-DF2": 5.66}, {"member": "Pd", "note": "HSE06's value rests on elemental Pd, and a hybrid is poorly suited to a metal with partly filled d bands. It was also given starting structures that our other runs suggested, which other members may have lacked.", "r²SCAN": 5.56, "HSE06": 5.44, "rev-vdW-DF2": 5.45}, {"member": "Ag", "r²SCAN": 6.18, "HSE06": 6.31, "rev-vdW-DF2": 6.16}, {"member": "Ta", "note": "The charge in mid-gap is +4 in r²SCAN, +4 in HSE06, +3 in rev-vdW-DF2. HSE06's value rests on elemental Ta, and a hybrid is poorly suited to a metal with partly filled d bands.", "r²SCAN": 4.92, "HSE06": 4.75, "rev-vdW-DF2": 5.45}, {"member": "W", "note": "HSE06's value rests on elemental W, and a hybrid is poorly suited to a metal with partly filled d bands. It was also given starting structures that our other runs suggested, which other members may have lacked.", "r²SCAN": 6.49, "HSE06": 6.39, "rev-vdW-DF2": 6.42}, {"member": "Au", "note": "At a charge of −1, −2 and −3 it has taken one O's site in r²SCAN, so the atom without a site is the host's.", "r²SCAN": 7.47, "HSE06": 7.66, "rev-vdW-DF2": 7.33}]}, {"quantity": "its charge with the Fermi level in mid-gap", "methods_and_checks": ["Each member is one guest atom in a supercell at one k-point, corrected for the cell's size, and usually by a larger cell in r²SCAN, which in narrow gaps has four. With VASP its structures were searched for in PBEsol and relaxed in r²SCAN, with rVV10 where that is named. The hybrids HSE06 and DD-RSH-CAM, in our DFT code, start mainly from those and from each other's, and r²SCAN's levels are set against HSE06's band edges, so the three aren't independent. Spin–orbit coupling is left out. Where an element has several sites, members may be on different ones. A value that isn't settled is left out, and the members' own records have further doubts. On 104 measured levels r²SCAN was 14% of the gap off on average, which passed our mark. It missed on 3d metals on a site and in Ge. On 105 measured levels HSE06 was 13% of the gap off on average, which passed our mark. It missed on 3d metals on a site, on interstitials and in Ge. On 98 measured levels DD-RSH-CAM was 16% of the gap off on average, which passed our mark. It missed on 3d metals on a site, on interstitials, in Ge, on single acceptors, on interstitial hydrogen and on 3d metals. The tests of the method as it's run here weren't blind: the calculation, and our rules for which values count, were refined after results on those cases had been seen, though nothing was fitted to them. In earlier blind tests against measurement, all three passed our mark on hydrogen and missed it on single donors, and r²SCAN passed it on 3d metals and missed it on single acceptors. In the tallies, a charge of 0 or two equal charges count as too close to tell."], "members": [{"member": "H", "note": "It was also given starting structures that our other runs suggested, which other members may have lacked.", "r²SCAN": 1.0, "HSE06": 1.0, "DD-RSH-CAM": 1.0}, {"member": "Li", "r²SCAN": 1.0, "HSE06": 1.0, "DD-RSH-CAM": 1.0}, {"member": "B", "note": "It was also given starting structures that our other runs suggested, which other members may have lacked.", "r²SCAN": 3.0, "HSE06": 3.0, "DD-RSH-CAM": 3.0}, {"member": "C", "note": "It was also given starting structures that our other runs suggested, which other members may have lacked. At a charge of −4 it has taken one O's site in r²SCAN, so the atom without a site is the host's.", "r²SCAN": 2.0, "HSE06": 2.0, "DD-RSH-CAM": 2.0}, {"member": "N", "note": "It was also given starting structures that our other runs suggested, which other members may have lacked. At a charge of −3 it has taken one O's site in r²SCAN, so the atom without a site is the host's.", "r²SCAN": -1.0, "HSE06": -1.0, "DD-RSH-CAM": -1.0}, {"member": "F", "note": "It was also given starting structures that our other runs suggested, which other members may have lacked. At a charge of +1 it has taken one O's site in r²SCAN, so the atom without a site is the host's.", "r²SCAN": -1.0, "HSE06": -1.0, "DD-RSH-CAM": -1.0}, {"member": "Na", "r²SCAN": 1.0, "HSE06": 1.0, "DD-RSH-CAM": 1.0}, {"member": "Mg", "r²SCAN": 2.0, "HSE06": 2.0, "DD-RSH-CAM": 2.0}, {"member": "Al", "r²SCAN": 3.0, "HSE06": 3.0, "DD-RSH-CAM": 3.0}, {"member": "Si", "r²SCAN": 4.0, "HSE06": 4.0, "DD-RSH-CAM": 4.0}, {"member": "P", "r²SCAN": 3.0, "HSE06": 3.0, "DD-RSH-CAM": 3.0}, {"member": "Ar", "note": "At a charge of +3 and +2 it has taken one O's site in r²SCAN, so the atom without a site is the host's. Its charges are probably the host's.", "r²SCAN": 0.0, "HSE06": 0.0, "DD-RSH-CAM": 0.0}, {"member": "K", "note": "At a charge of −3 it has taken one Hf's site in r²SCAN, so the atom without a site is the host's.", "r²SCAN": 1.0, "HSE06": 1.0, "DD-RSH-CAM": 1.0}, {"member": "Ti", "r²SCAN": 3.0, "HSE06": 3.0, "DD-RSH-CAM": 3.0}, {"member": "Cr", "note": "It has no larger supercell.", "r²SCAN": 3.0}, {"member": "Mn", "r²SCAN": 2.0, "HSE06": 2.0, "DD-RSH-CAM": 2.0}, {"member": "Fe", "note": "It has no larger supercell.", "r²SCAN": 2.0, "HSE06": 2.0, "DD-RSH-CAM": 2.0}, {"member": "Co", "r²SCAN": 1.0, "HSE06": 1.0, "DD-RSH-CAM": 2.0}, {"member": "Ni", "r²SCAN": 1.0, "HSE06": 1.0}, {"member": "Cu", "r²SCAN": 1.0, "HSE06": 1.0, "DD-RSH-CAM": 1.0}, {"member": "As", "r²SCAN": 3.0, "HSE06": 3.0, "DD-RSH-CAM": 3.0}, {"member": "Mo", "r²SCAN": 2.0, "HSE06": 2.0, "DD-RSH-CAM": 3.0}, {"member": "Ru", "r²SCAN": 2.0, "HSE06": 2.0, "DD-RSH-CAM": 2.0}, {"member": "Pd", "note": "It was also given starting structures that our other runs suggested, which other members may have lacked.", "r²SCAN": 0.0, "HSE06": 0.0, "DD-RSH-CAM": 1.0}, {"member": "Ag", "r²SCAN": 1.0, "HSE06": 1.0, "DD-RSH-CAM": 1.0}, {"member": "Ta", "r²SCAN": 4.0, "HSE06": 4.0, "DD-RSH-CAM": 4.0}, {"member": "W", "note": "It was also given starting structures that our other runs suggested, which other members may have lacked.", "r²SCAN": 2.0, "HSE06": 2.0, "DD-RSH-CAM": 3.0}, {"member": "Au", "note": "At a charge of −1, −2 and −3 it has taken one O's site in r²SCAN, so the atom without a site is the host's.", "r²SCAN": 1.0, "HSE06": 1.0, "DD-RSH-CAM": 1.0}], "agreement": {"all methods": {"on_each_member's_sign": {"agree": 25, "disagree": 0, "too_close_to_tell": 2}, "on_each_pair's_order": {"agree": 259, "disagree": 0, "too_close_to_tell": 92}}, "HSE06 against r²SCAN": {"on_each_member's_sign": {"agree": 25, "disagree": 0, "too_close_to_tell": 2}, "on_each_pair's_order": {"agree": 281, "disagree": 0, "too_close_to_tell": 70}, "mean_difference": 0.0, "mean_absolute_difference_as_percent_of_the_mean_size": 0.0, "mean_absolute_difference_in_changes_between_members_as_percent_of_their_mean_size": 0.0}, "DD-RSH-CAM against r²SCAN": {"on_each_member's_sign": {"agree": 24, "disagree": 0, "too_close_to_tell": 2}, "on_each_pair's_order": {"agree": 241, "disagree": 0, "too_close_to_tell": 84}, "mean_difference": 0.154, "mean_absolute_difference_as_percent_of_the_mean_size": 8.5, "mean_absolute_difference_in_changes_between_members_as_percent_of_their_mean_size": 18.1}}}, {"quantity": "the distance from the guest to its nearest atom at that charge, in Å", "methods_and_checks": ["It is VASP's, in the first supercell, after a search in PBEsol, and wasn't checked against measurement. Each functional relaxes from the last one's structure, and stops once it's predicted to gain under 8 meV more (16 in r²SCAN, after its first step), so distances may be a few hundredths of an Å off its own minimum, or still the last one's."], "members": [{"member": "H", "note": "It was also given starting structures that our other runs suggested, which other members may have lacked.", "r²SCAN": 0.98}, {"member": "Li", "r²SCAN": 1.77}, {"member": "B", "note": "It was also given starting structures that our other runs suggested, which other members may have lacked.", "r²SCAN": 1.45}, {"member": "C", "note": "It was also given starting structures that our other runs suggested, which other members may have lacked. At a charge of −4 it has taken one O's site in r²SCAN, so the atom without a site is the host's.", "r²SCAN": 1.3}, {"member": "N", "note": "It was also given starting structures that our other runs suggested, which other members may have lacked. At a charge of −3 it has taken one O's site in r²SCAN, so the atom without a site is the host's.", "r²SCAN": 1.48}, {"member": "F", "note": "It was also given starting structures that our other runs suggested, which other members may have lacked. At a charge of +1 it has taken one O's site in r²SCAN, so the atom without a site is the host's.", "r²SCAN": 2.15}, {"member": "Na", "r²SCAN": 1.99}, {"member": "Mg", "r²SCAN": 1.89}, {"member": "Al", "r²SCAN": 1.81}, {"member": "Si", "r²SCAN": 1.77}, {"member": "P", "r²SCAN": 1.57}, {"member": "Ar", "note": "At a charge of +3 and +2 it has taken one O's site in r²SCAN, so the atom without a site is the host's. Its charges are probably the host's.", "r²SCAN": 2.39}, {"member": "K", "note": "At a charge of −3 it has taken one Hf's site in r²SCAN, so the atom without a site is the host's.", "r²SCAN": 2.27}, {"member": "Ti"}, {"member": "Cr", "note": "It has no larger supercell.", "r²SCAN": 1.9}, {"member": "Mn", "r²SCAN": 1.9}, {"member": "Fe", "note": "It has no larger supercell.", "r²SCAN": 1.91}, {"member": "Co"}, {"member": "Ni", "r²SCAN": 1.9}, {"member": "Cu", "r²SCAN": 1.88}, {"member": "As", "r²SCAN": 1.73}, {"member": "Mo", "r²SCAN": 2.03}, {"member": "Ru", "r²SCAN": 2.03}, {"member": "Pd", "note": "It was also given starting structures that our other runs suggested, which other members may have lacked.", "r²SCAN": 2.16}, {"member": "Ag", "r²SCAN": 2.1}, {"member": "Ta"}, {"member": "W", "note": "It was also given starting structures that our other runs suggested, which other members may have lacked.", "r²SCAN": 2.04}, {"member": "Au", "note": "At a charge of −1, −2 and −3 it has taken one O's site in r²SCAN, so the atom without a site is the host's.", "r²SCAN": 2.1}]}]}